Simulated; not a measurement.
{"formula": "Na3YPu2Te6", "space_group": "C2/m", "property": "relaxed structure and formation energy", "method": {"name": "r²SCAN+rVV10", "program": "dft", "known_error": "On compounds of Pa to Cm in our tests, with or without rVV10, it missed over 50 measured formation enthalpies by 0.07 to 0.08 eV per atom and 147 volumes by 2.2% on average."}, "notes": ["A learned potential took the relaxation's first steps, and DFT finished it. No distortion of lower symmetry was looked for, except any that an order of spins or orbitals brings, so the crystal may be unstable against one.", "The values with spin–orbit coupling rest on a further run, with no atom moved and the spins started along c. All the others leave it out. With Pa to Cm we haven't tested the coupling's effect on the formation energy against measurement, and it can differ much between functionals and between programs.", "The hull is built from a list of measured and predicted phases of these elements, in the same method. Most of those were relaxed by a learned potential and then loosely by DFT, which in a few left the potential's cell as it was.", "In our tests the cohesive energies of 22 transition metals missed by 0.4 eV per atom on average, and a compound carries its elements' errors in proportion.", "In our tests the cohesive energies of Th to Cm missed by up to 1 eV per atom.", "The density takes Pu's mass number as 244.", "A label such as Na1 counts that element's sites, in the structure's order.", "The formation energy is relative to bcc Na, hcp Y (ferromagnetic in r²SCAN+rVV10, unlike the real metal; the moments lower that metal by about 40 meV per Y atom), distorted δ-Pu (not its usual form, antiferromagnetic in r²SCAN+rVV10, unlike the real metal) and trigonal Te.", "Our list of phases has no other structure of this formula, so none was compared.", "A partly filled 5f shell has several states in r²SCAN, and a calculation can end in one that is up to 0.1 eV per atom above the lowest, with another gap and another ranking of the magnetic orders.", "The moments on plutonium are the spins alone, without the orbital moment, which opposes the spin and is usually as large or larger. The real moments on plutonium, and their order, may be quite different, or they may vanish. With five 5f electrons plutonium's real moment is about 1 μB at most, and with six it is zero, so a larger spin here doesn't mean a larger real moment.", "Plutonium has no stable isotope, so this crystal is radioactive.", "Its gap is called direct or indirect in the zone of the magnetic cell, which is twice as large as the crystal's primitive cell and folds its bands.", "With moments on an open 5f shell, the gap in r²SCAN+rVV10 was typically one to two thirds of HSE06's in our tests, both without spin–orbit coupling, which may narrow them.", "r²SCAN+rVV10 can choose the wrong magnetic order, or give one to a crystal that really has none."], "caution": "Some of these results are doubtful; see the notes after them.", "structure": {"cell": {"a": 7.789, "b": 13.385, "c": 7.807, "beta": 109.24}, "sites": [["Na", "2a", 0, 0, 0], ["Na", "4g", 0, 0.3322, 0], ["Y", "2d", 0, 0.5, 0.5], ["Pu", "4h", 0, 0.1667, 0.5], ["Te", "4i", 0.2509, 0, 0.7377], ["Te", "8j", 0.2429, 0.3358, 0.7384]], "relaxed_in": "r²SCAN+rVV10", "before_relaxation": {"source": "a calculated one from the Alexandria database", "space_group": "C2/m", "cell": {"a": 7.748, "b": 13.418, "c": 7.944, "beta": 108.97}, "sites": [["Na", "2a", 0, 0, 0], ["Na", "4g", 0, 0.3329, 0], ["Y", "2d", 0, 0.5, 0.5], ["Pu", "4h", 0, 0.1667, 0.5], ["Te", "4i", 0.2469, 0, 0.7338], ["Te", "8j", 0.2434, 0.3345, 0.7338]]}}, "values": {"formation_energy_eV_per_atom": -1.437, "energy_above_hull_meV_per_atom": 0, "cohesive_energy_eV_per_atom": 3.95, "band_gap_eV": 0.68, "gap_is_direct": true, "least_direct_gap_eV": 0.68, "density_g_per_cm3": 6.1, "volume_Å3_per_atom": 32.02, "magnetic_order": "antiferromagnetic", "kind_of_order_is_decided_in_this_method": true, "net_moment_μB_per_formula_unit": 0.0, "formation_energy_with_spin_orbit_eV_per_atom": -1.416, "band_gap_with_spin_orbit_eV": 0.66, "dimensions_of_bonding": 3, "is_polar": false, "nearest_neighbours_Å": {"Y–Te": 3.09, "Pu–Te": 3.14, "Na–Te": 3.21}, "neighbours": {"Na1": "6 Te (4 at 3.21 and 2 at 3.26 Å) [NaTe₆ octahedron, angles 86 to 94°]", "Na2": "6 Te (2 at 3.21, 2 at 3.22 and 2 at 3.25 Å) [NaTe₆ octahedron]", "Y": "6 Te (4 at 3.09 and 2 at 3.10 Å) [YTe₆ octahedron]", "Pu": "6 Te (4 at 3.14 and 2 at 3.15 Å) [PuTe₆ octahedron]", "Te1": "1 Y at 3.10 Å, 2 Pu at 3.14 Å and 3 Na (2 at 3.22 and 1 at 3.26 Å)", "Te2": "1 Y at 3.09 Å, 2 Pu at 3.14 and 3.15 Å and 3 Na (2 at 3.21 and 1 at 3.25 Å)"}, "lowest_mixture_of_other_formulas": [{"formula": "NaPuTe2", "space_group": "R-3m", "share_of_atoms": 0.667, "formation_energy_eV_per_atom": -1.364, "structure_is_from": "Alexandria"}, {"formula": "NaYTe2", "space_group": "R-3m", "share_of_atoms": 0.333, "formation_energy_eV_per_atom": -1.577, "structure_is_by_analogy": true}], "energy_above_that_mixture_meV_per_atom": -2}, "notes_on_the_results": {"notes": ["Through its 6 Te, each Na shares edges with 6 Na, 2 Y and 4 Pu, and corners with 2 Y and 4 Pu. Through its 6 Te, Y shares edges with 6 Na and 6 Pu, and corners with 6 Na. Through its 6 Te, Pu shares edges with 6 Na, 3 Y and 3 Pu, and corners with 6 Na.", "Spin–orbit coupling changes the gap by at most a third, and on average narrows the direct gaps by under a third of the least one, so the bands are taken not to be inverted by it. Its band edges weren't searched for again with spin–orbit coupling, so its gap with that may be too wide."]}, "run_times": {"relaxation_and_ground_state": ["The learned potential PET-OMat, first guess at the structure, which DFT may not use (12 atoms): 18 s on 4 vCPUs (AMD EPYC).", "r²SCAN+rVV10 single point, 4 runs (12 atoms, spin-polarised): from 92 s (32 k-points, light settings) to 4.1 min (3×3×3 k-mesh) on 4 vCPUs (Intel Xeon), summing to 11 min.", "r²SCAN+rVV10 single point, 20 runs (spin-polarised): from 18 s (12 atoms, 42 k-points, light settings) to 13 min (24 atoms, 72 k-points) on 16 vCPUs, summing to 53 min.", "r²SCAN+rVV10 relaxation, 3 runs (spin-polarised): from 4.5 min (12 atoms, 60 k-points, 6 steps) to 9.0 min (24 atoms, 72 k-points, 2 steps) on 16 vCPUs (Intel Xeon), summing to 22 min.", "r²SCAN+rVV10 single point with band energies, 3 runs (24 atoms, spin-polarised): from 3.3 min (72 k-points, bands at 67 k-points) to 5.2 min (72 k-points, bands at 5 k-points) on 16 vCPUs, summing to 12 min.", "r²SCAN+rVV10+SOC single point with band energies (24 atoms, 24 k-points, bands at 10 k-points): 40 min on 16 vCPUs (Intel Xeon).", "Together these used 35 vCPU-hours."]}}